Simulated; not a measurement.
{"formula": "SnGe4Te4Se", "space_group": "R3m", "property": "refractive index and optical absorption", "method": {"name": "r²SCAN+rVV10 by independent particles, moved to HSE06's gap, without excitons, local fields, phonons or spin–orbit coupling", "program": "dft", "known_error": "In our tests on 54 crystals with direct gaps over 1.2 eV, it missed the refractive index measured below the gap by 3% on average, while Abbe numbers were about a quarter too high, and absorption near the edge was often only half the measured."}, "notes": ["If p, d or f levels of Te form a band edge, spin–orbit coupling mixes them, which can shrink the spread between polarisations.", "Coordinates of k are in the reciprocal axes of the conventional cell.", "The remaining notes are on the crystal's structure and ground state.", "Without spin–orbit coupling, a narrow gap in r²SCAN+rVV10 of a compound of Sb, Te, Hg or Tl can be too wide as well as too narrow."], "values": {"refractive_index_at_long_wavelengths": 5.64, "electronic_permittivity": 31.8, "refractive_index_at_589_nm": 5.79, "refractive_index_at_589_nm_by_polarisation": {"across c": 5.62, "along c": 6.23}, "birefringence_at_long_wavelengths": 0.435, "birefringence_at_589_nm": 0.61, "abbe_number": null, "onset_of_direct_absorption_at_1_per_μm_eV": 0.89, "onset_above_band_gap_eV": 0.14, "onset_of_direct_absorption_at_10_per_μm_eV": 1.14, "direct_absorption_at_589_nm_per_μm": 98, "efficiency_of_an_ideal_solar_cell_0.5_μm_thick_by_direct_absorption_percent": 22.1}, "structure": {"cell": {"a": 4.179, "c": 54.037}, "sites": [["Sn", "3a", 0, 0, 0], ["Ge", "3a", 0, 0, 0.1965], ["Ge", "3a", 0, 0, 0.3971], ["Ge", "3a", 0, 0, 0.5959], ["Ge", "3a", 0, 0, 0.7969], ["Te", "3a", 0, 0, 0.0909], ["Te", "3a", 0, 0, 0.2897], ["Te", "3a", 0, 0, 0.4907], ["Te", "3a", 0, 0, 0.8902], ["Se", "3a", 0, 0, 0.6934]], "relaxed_in": "r²SCAN+rVV10", "starting_structure": "a calculated one from the Materials Project"}, "ground_state": {"method": "r²SCAN+rVV10", "program": "dft", "energy_above_hull_meV_per_atom": 33, "magnetic_order": "none"}, "notes_on_the_results": {"notes": ["Every transition is moved up by 0.19 eV, which makes the least direct gap 0.87 eV, as in HSE06. The band gap in HSE06 is 0.75 eV, and without phonons nothing is absorbed between the two.", "The transition across r²SCAN+rVV10's least direct gap, at the zone-boundary point k = (0.5, 0, 0.5), is allowed: its Kane energy 2|p|²/m is 2.65 eV, as a mean over polarisations (0.14 across c and 7.7 along c).", "Some polarisation reaches 1 per μm at 0.87 eV, and at 1.02 eV all of them do, a spread of 0.15 eV. By axis, it is first reached at 1.02 eV across c and 0.87 eV along c.", "Up to 8 eV, the mean ε₂, smoothed, has peaks of 53 at 2.0 eV and 6.0 at 6.3 eV.", "Light of 589 nm lies above the direct gap, so the index there is the real part of a complex one, which we haven't tested and which can change fast with the wavelength. The mean index doesn't rise from 656 nm to 486, where it is 6.60 and 4.03, so it has no Abbe number.", "Sunlight (AM1.5G) offers 57.8 mA/cm² above the band gap of 0.75 eV, of which a film 500 nm thick on a mirror, with no reflection at its front, absorbs 51.4 by direct transitions. With only the radiative loss of a perfect absorber with that gap, a film's efficiency would be 22.1%.", "Spin–orbit coupling, which is left out, narrows the band gap by 0.10 eV, but hardly changes the least direct one.", "The onsets share the error of HSE06's gap. In our tests on 27 semiconductors to which it gave under 1 eV, HSE06 missed the measured gap by 0.2 eV on average."]}, "run_times": {"this_property": ["HSE06 single point with band energies (10 atoms, 64 k-points, bands at 7 k-points): 50 s on 16 vCPUs (AMD EPYC).", "r²SCAN+rVV10 single point with independent-particle optics, 2 runs (10 atoms, 169 k-points): 70 s (1 k-point for the optics, 16 empty bands) and 7.6 min (50 empty bands) on 4 vCPUs (AMD EPYC).", "Together these used 48 vCPU-minutes."]}}